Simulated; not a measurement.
{"formula": "Mg5Te4Se", "space_group": "P3m1", "property": "Seebeck coefficient against doping and temperature", "of": {"carriers": "holes"}, "method": {"name": "Boltzmann equation at a constant relaxation time, on r²SCAN's bands with spin–orbit coupling and without rVV10", "program": "The DFT code and BoltzTraP2 26.3.1", "known_error": "In our only tests with gaps over 1 eV in r²SCAN, on three oxides and TiCoSb, whose gaps reach 2.2 eV, it fell short of all 14 measured coefficients, typically by a third. Our checks add no k-points between the lines that a note describes, so a value can occasionally be off by several times what they show, above all where many bands cross near an edge, as in a supercell."}, "notes": ["Each mass is that of one parabolic band with as many holes and the same conductivity or Seebeck coefficient.", "While one sign of carrier conducts, the coefficient depends on how the relaxation time changes with energy, and not on its length. The second set of values has scattering in proportion to the density of states, which in doped crystals missed measurements by more, nearly always falling short, and sometimes had the wrong sign.", "Doping only moves the Fermi level in the static crystal's bands, which is crude at 10²¹ per cm³. Phonon drag and polarons are left out, and whether the crystal can be so doped or so heated isn't calculated.", "The remaining notes are on the crystal's structure and ground state.", "The gap in r²SCAN+rVV10 is typically 20 to 30% too narrow, by our tests.", "With spin–orbit coupling a gap in r²SCAN+rVV10 is usually too narrow, so it needn't be nearer the real one than the gap without."], "caution": "Some of these results are doubtful; see the notes after them.", "values": {"net_doping_per_cm3": [1e+18, 1e+19, 1e+20, 1e+21], "seebeck_coefficient_microvolt_per_K": {"300 K": [386, 191, 75, 44], "600 K": [504, 311, 169, 87], "900 K": [610, 415, 245, 122]}, "seebeck_coefficient_with_scattering_by_density_of_states_microvolt_per_K": {"300 K": [359, 159, -8, 19], "600 K": [427, 230, 54, 34], "900 K": [492, 295, 115, 46]}, "seebeck_coefficient_by_axis_microvolt_per_K": {"a": {"300 K": [386, 191, 74, 44], "600 K": [503, 311, 168, 86], "900 K": [608, 414, 244, 121]}, "c": {"300 K": [null, null, 366, 92], "600 K": [772, 569, 332, null], "900 K": [null, null, null, null]}}, "conductivity_over_relaxation_time_1e18_per_ohm_m_s": {"300 K": [0.035, 0.33, 1.9, 16], "600 K": [0.024, 0.24, 1.8, 15], "900 K": [0.019, 0.19, 1.7, 15]}, "conductivity_over_relaxation_time_by_axis_1e18_per_ohm_m_s": {"a": {"300 K": [0.053, 0.5, 2.9, 23], "600 K": [0.037, 0.35, 2.8, 22], "900 K": [0.029, 0.28, 2.6, 22]}, "c": {"300 K": [null, null, 0.0093, 0.43], "600 K": [0.00015, 0.0016, 0.026, null], "900 K": [null, null, null, null]}}, "fermi_level_below_the_valence_band_top_eV": {"300 K": [-0.07, 0.0, 0.12, 0.35], "600 K": [-0.19, -0.07, 0.09, 0.34], "900 K": [-0.35, -0.16, 0.03, 0.31]}, "conductivity_mass_in_electron_masses": {"300 K": [0.8, 0.85, 1.5, 1.8], "600 K": [1.2, 1.2, 1.5, 1.9], "900 K": [1.5, 1.5, 1.6, 1.9]}, "seebeck_mass_in_electron_masses": {"300 K": [0.43, 0.41, 0.56, 1.5], "600 K": [0.54, 0.56, 0.78, 1.5], "900 K": [0.82, 0.84, 1.0, 1.5]}, "highest_power_factor_over_relaxation_time_1e10_W_per_m_K2_s": {"300 K": 3.6, "600 K": 11, "900 K": 22}, "doping_at_that_power_factor_per_cm3": {"300 K": 5e+20, "600 K": 9e+20, "900 K": 1e+21}, "seebeck_coefficient_at_that_power_factor_microvolt_per_K": {"300 K": 65, "600 K": 94, "900 K": 122}, "with_a_coefficient_of_at_least_100_microvolt_per_K": {"highest_power_factor_over_relaxation_time_1e10_W_per_m_K2_s": {"300 K": 1.2, "600 K": 11}, "doping_at_that_power_factor_per_cm3": {"300 K": 1e+19, "600 K": 7e+20}, "seebeck_coefficient_at_that_power_factor_microvolt_per_K": {"300 K": 175, "600 K": 100}}, "gap_of_these_bands_eV": 2.23}, "structure": {"cell": {"a": 4.49, "c": 36.491}, "sites": [["Mg", "1a", 0, 0, 0], ["Mg", "1a", 0, 0, 0.1911], ["Mg", "1a", 0, 0, 0.3821], ["Mg", "1a", 0, 0, 0.5881], ["Mg", "1a", 0, 0, 0.794], ["Mg", "1b", "1/3", "2/3", 0.0878], ["Mg", "1b", "1/3", "2/3", 0.2788], ["Mg", "1b", "1/3", "2/3", 0.4851], ["Mg", "1b", "1/3", "2/3", 0.691], ["Mg", "1b", "1/3", "2/3", 0.897], ["Te", "1a", 0, 0, 0.1145], ["Te", "1a", 0, 0, 0.3056], ["Te", "1a", 0, 0, 0.5115], ["Te", "1a", 0, 0, 0.7175], ["Te", "1a", 0, 0, 0.9234], ["Te", "1b", "1/3", "2/3", 0.4085], ["Te", "1b", "1/3", "2/3", 0.6145], ["Te", "1b", "1/3", "2/3", 0.8205], ["Se", "1b", "1/3", "2/3", 0.0175], ["Se", "1b", "1/3", "2/3", 0.2086]], "relaxed_in": "r²SCAN+rVV10", "starting_structure": "a calculated one from the Alexandria database"}, "ground_state": {"method": "r²SCAN+rVV10", "program": "dft", "energy_above_hull_meV_per_atom": 19, "magnetic_order": "none"}, "notes_on_the_results": {"notes": ["The bands have a gap of 2.23 eV, against a gap of 2.49 eV without spin–orbit coupling.", "The sums count the calculated bands' states within 1.2 eV of the band edges, with BoltzTraP2's limit on the Fermi function's argument (fd._FD_XMAX) set to 60. For the second set, our script finds the mean squared velocity at each energy in bins of 0.005 meV, on up to eight randomly shifted k-meshes.", "BoltzTraP2 interpolated the bands from 232 k-points that symmetry leaves distinct, and misses further points near the edges by about 1 meV. The crystal's lattice planes lie up to 36.5 Å apart, so each k-point near a band edge was put on a line of 16 across the zone, at right angles to those planes. As a check, the sums were repeated with lines of half as many, and with a Fourier series that is smoother from one line to the next, each time with other random shifts. That changes the given tables of Seebeck coefficients and conductivities by 4% or less, with a coefficient's size taken as at least 86 μV/K and at most 500. Any that it changes by over 5%, or doesn't give, is null, as is an axis's coefficient wherever its conductivity is. So is any mass or power factor that rests on one, or itself changes by over 10%, or whose best doping isn't settled.", "The values without an axis are for grains of all orientations side by side. It can conduct under 5% as well along c as it does at best, so the coefficient there is of little use.", "The highest power factor is sought among the dopings of 10¹⁷ to 10²¹ per cm³ that give the coefficient the carriers' own sign, and leave the Fermi level within 0.5 eV of the gap. At 900 K it is still rising at one of those limits. At 300 and 600 K its coefficient is under 100 μV/K in size, so the carriers' own conduction of heat would leave a poor thermoelectric."]}, "run_times": {"this_property": ["r²SCAN single point, 2 runs (20 atoms): 13 s (25 k-points) and 37 s (81 k-points) on 4 vCPUs (AMD EPYC).", "r²SCAN single point with band energies (20 atoms, 25 k-points, bands at 26 k-points): 18 s on 16 vCPUs (AMD EPYC).", "r²SCAN single point with band energies (20 atoms, 25 k-points, bands at 6 k-points): 23 s on 4 vCPUs (AMD EPYC).", "r²SCAN+SOC single point with band energies, 4 runs (20 atoms, 25 k-points): from 36 s (bands at 12 k-points) to 6.8 min (bands at 99 k-points) on 16 vCPUs, summing to 13 min.", "r²SCAN+SOC single point with band energies (20 atoms, 25 k-points, bands at 18 k-points): 4 s on one H100 GPU.", "BoltzTraP2, band interpolation and Boltzmann transport, 3 runs (20 atoms, 46 bands): from 48 s (120 irreducible k-points) to 3.5 min (232 irreducible k-points) on 4 vCPUs (AMD EPYC), summing to 7.2 min.", "Together these used 4.0 vCPU-hours and 4 s of an H100."]}}